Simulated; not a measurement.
{"title": "On amorphous SiO₂ with 1.4 free OH per nm², WOF₄ hands one F to one Si atom, while the rest of it bonds to an O atom", "sort": "barrier of a ligand's transfer to an oxide", "process": "A model of a step in thermal atomic layer etching. Materials and reagents are varied systematically, so this pair needn't be a known or workable etch.", "equation": "O* + WOF₄ → O–WOF₃* + F*", "notation": "A star marks what is bound to the surface. Each gas is the one written molecule, though some would condense or form dimers, as those of Al and Ga do strongly.", "surface": "amorphous SiO₂ with 1.4 free OH per nm². The reacting atom is one of the top Si atoms, chosen for its low coordination. It starts with 4 O as neighbours. Only paths that hand the ligand to that atom were searched.", "series": [{"series": "On oxides, WOF₄ hands one F to a metal atom, while the rest of it bonds to an O atom", "what_changes": "the surface", "here": "amorphous SiO₂ with 1.4 free OH per nm²"}, {"series": "On amorphous SiO₂ with 1.4 free OH per nm², a reagent hands one F to one Si atom, while the rest of it bonds to an O atom", "what_changes": "the reagent", "here": "WOF₄"}], "method": {"slab": "The slab was cut from a glass that the learned potential PET-MAD-S 1.6 quenched from the melt, and that r²SCAN+rVV10 relaxed to zero stress. Its lower part is held, and the cut bonds there are capped with H or OH. That potential chose which silanols to condense, and annealed the top, and r²SCAN+rVV10 then chose among several forms. For this record DFT relaxed all but the 34 held atoms of the slab's 95 (Si₂₉H₈O₅₈), in a periodic cell of 12.05 by 12.04 Å at 91° (1.45 nm²) that is 25 Å high.", "dft": "Plane-wave PAW DFT, with a cutoff of 570 eV (around which the plane waves fade out), the Γ point alone, Gaussian smearing of 0.02 eV and a dipole correction. Each gas is one molecule in a box, at the same cutoff. Structures were converged on r²SCAN+rVV10's own forces, to 0.03 eV/Å unless a doubt says otherwise, by our optimiser, in which a learned potential only chooses the next point. Each energy is then a single point with a search for lower electronic states, magnetic ones included. The values in HSE06-D3(BJ), rev-vdW-DF2, RPBE and ωB97M-V are such single points on r²SCAN+rVV10's structures, and not those methods' own minima or saddles. RPBE has no dispersion term, so can put a state that dispersion binds, as it does a large adsorbed molecule, far too high.", "search": "Paths were searched with the potential PET-MAD (PET-MAD-S 1.6, learned from r²SCAN without spin), with D3(BJ) added. From 16 choices of reacting atoms it relaxed 224 poses with the bonds half made, tried to climb from 34 of them to saddles, and drove the bonds from 20 other starts, and found 21 paths, repeats included. The choices were of these sorts: W goes to a terminal O of the same Si atom; W goes to a bridging O of the same Si atom. 4 of the lowest paths were then tried in DFT. The record gives one that runs downhill from the gas if there is one, and otherwise the lowest, preferring those without side reactions. Each saddle has a negative curvature in DFT, and was followed down on both sides. A lower path, or another reaction altogether, may exist. Any barrier between the gas and the path's start wasn't searched for in DFT.", "zero_point_terms": "They are harmonic, from the vibrations of 13 atoms at and around the reacting bonds, with all the others held.", "warnings": "The optimiser's points go through the program's interface for dynamics, which can warn of a trajectory's energy whenever the search jumps to an unrelated structure. A real change of electronic state at a given structure shows against its single point, and is then listed as a doubt."}, "known_errors": ["This sort of step hasn't been checked against measurements on surfaces.", "A search with twice the effort and another seed led DFT to a highest saddle or a product over 0.1 eV lower in 8 of 28 repeated cases (by up to 1.19 eV), and to another sort of outcome in 3. On bare oxides alone, it found a lower one in 4 of 7. A finer k-mesh changed 14 cases' energies by 0.003 eV on average (0.4% of their mean size), and by at most 0.01.", "Molecules and crystals passed our check of the changes between like cases, against measured or tabulated enthalpies, which include the vibrations that these energies lack. r²SCAN+rVV10's mean errors, with their shares of the enthalpies' mean size, were 0.17 eV (5%) for 19 sublimations of halides, 0.10 eV (9%) for 13 gaseous dimers and adducts, 0.31 eV (33%) for 9 gas reactions that each exchange two to four F for Cl (half of it from InF₃ alone) and 0.33 eV (35%) for 4 reactions that form gaseous acetylacetonates. In the first two groups its values mostly lie above the enthalpies. On r²SCAN+rVV10's structures the four shares were 4, 8, 50 and 52% in HSE06-D3(BJ); 11, 10, 39 and 46% in rev-vdW-DF2; 43, 42, 41 and 53% in RPBE; 4, 5, 35 and 24% in ωB97M-V.", "Energies are electronic ones, extrapolated to no smearing, with no zero-point, thermal or entropy terms and no spin–orbit coupling. They hold for this slab and coverage, and the slab's size wasn't varied for this case.", "Products in which the halogen has also taken the site of one of the surface's O weren't sought, so the series leave out the few that turned up. "], "doubts": ["This is one patch of 1.5 nm² of one glass, whose sites differ from each other and from other patches'. It has strained small rings, and hollows about 5 Å deep. Its two silanols are a vicinal pair, with no hydrogen bond. One top Si is strongly flattened, and may be unusually reactive.", "The reacting Si is in a strained three-membered ring, so it's probably more reactive than most of a silica surface."], "reacting_bonds": {"site_and_mechanism": "W goes to a bridging O of the same Si atom", "bonds_to_form": ["F100–Si79", "W96–O80"], "bonds_to_break": ["W96–F100"], "bonds_free_to_break_or_stay": ["O80–Si79"]}, "outcome": "One saddle was found on the path.", "values": [{"quantity": "barrier", "definition": "The energy of the saddle less that of the adsorbed complex. The path itself starts 0.14 eV above the latter, and no barrier between those two was calculated.", "eV": {"r²SCAN+rVV10": 0.89, "HSE06-D3(BJ)": 0.86, "rev-vdW-DF2": 0.81, "RPBE": 0.49, "ωB97M-V": 0.92}, "agreement": "The slab's 4 methods with dispersion span 0.11 eV, or 12% of r²SCAN+rVV10's value.", "zero_point_term_to_add_eV": {"r²SCAN+rVV10": -0.04}}, {"quantity": "saddle's energy from the gas", "definition": "The energy of the saddle less that of the reactants apart. It's negative where the saddle lies below the gas's level.", "eV": {"r²SCAN+rVV10": -0.22, "HSE06-D3(BJ)": -0.15, "rev-vdW-DF2": 0.03, "RPBE": 0.81, "ωB97M-V": -0.19}, "agreement": "The slab's 4 methods with dispersion lie on both sides of zero, and span 0.25 eV, or 114% of r²SCAN+rVV10's value. RPBE, without dispersion, has the opposite sign to r²SCAN+rVV10.", "zero_point_term_to_add_eV": {"r²SCAN+rVV10": 0.01}}, {"quantity": "reverse barrier", "definition": "The energy of the saddle less that of the path's end.", "eV": {"r²SCAN+rVV10": 1.89, "HSE06-D3(BJ)": 2.02, "rev-vdW-DF2": 1.77, "RPBE": 1.87, "ωB97M-V": 1.86}, "agreement": "The slab's 4 methods with dispersion span 0.25 eV, or 13% of r²SCAN+rVV10's value.", "zero_point_term_to_add_eV": {"r²SCAN+rVV10": -0.03}}, {"quantity": "largest rise", "definition": "Each method's own largest rise from one state to a later one, between the reactants and the products, among the states that it calculated. In r²SCAN+rVV10 it's from the adsorbed complex to the saddle.", "eV": {"r²SCAN+rVV10": 0.89, "HSE06-D3(BJ)": 0.86, "rev-vdW-DF2": 0.81, "RPBE": 0.81, "ωB97M-V": 0.92}, "agreement": "The slab's 4 methods with dispersion span 0.11 eV, or 12% of r²SCAN+rVV10's value.", "zero_point_term_to_add_eV": {"r²SCAN+rVV10": -0.04}}, {"quantity": "adsorption energy", "definition": "The energy of the adsorbed complex less that of the reactants apart. It's negative where the gas binds. That state is a chemically bound adduct, with W96–O94 formed. Only places near the reacting sites were searched.", "eV": {"r²SCAN+rVV10": -1.11, "HSE06-D3(BJ)": -1.01, "rev-vdW-DF2": -0.79, "RPBE": 0.32, "ωB97M-V": -1.11}, "agreement": "The slab's 4 methods with dispersion agree on the sign, and span 0.32 eV, or 29% of r²SCAN+rVV10's value. RPBE, without dispersion, has the opposite sign to r²SCAN+rVV10.", "zero_point_term_to_add_eV": {"r²SCAN+rVV10": 0.05}}, {"quantity": "reaction energy", "definition": "The energy of the path's end less that of the reactants apart. It's negative where the step releases energy. The product is the minimum in which this path ends, and may not be the lowest.", "eV": {"r²SCAN+rVV10": -2.11, "HSE06-D3(BJ)": -2.17, "rev-vdW-DF2": -1.75, "RPBE": -1.06, "ωB97M-V": -2.05}, "agreement": "The slab's 4 methods with dispersion agree on the sign, and span 0.42 eV, or 20% of r²SCAN+rVV10's value. RPBE, without dispersion, has the same sign as r²SCAN+rVV10.", "zero_point_term_to_add_eV": {"r²SCAN+rVV10": 0.05}}, {"quantity": "reaction energy to the lowest product found", "definition": "The same equation's energy, to the lowest product of a separate search over sites and conformers, which a learned potential proposed and DFT relaxed. No path to that product was calculated. This case's series take this value. Its route or site: W goes to a bridging O of the same Si atom. In it Si79 is bonded to F100, O70, O94 and O68; O80 is bonded to Si75 and W96; W96 is bonded to O97, F101, F99, O80 and F98; F100 is bonded to Si79. r²SCAN+rVV10 chose that product, and in RPBE the path's own is lower.", "eV": {"r²SCAN+rVV10": -2.25, "HSE06-D3(BJ)": -2.29, "rev-vdW-DF2": -1.87, "RPBE": -0.86, "ωB97M-V": -2.16}, "agreement": "The slab's 4 methods with dispersion agree on the sign, and span 0.42 eV, or 19% of r²SCAN+rVV10's value. RPBE, without dispersion, has the same sign as r²SCAN+rVV10."}], "rate_constants": {"about": "log₁₀ of rates in s⁻¹ over one saddle at one site, by harmonic transition-state theory. Each takes its method's energies, and r²SCAN+rVV10's quantum vibrations of the atoms that the zero-point terms cover, with those under 50 cm⁻¹ raised to that. The spread is that of the methods with dispersion. It isn't the whole error, since tunnelling, other paths, anharmonic motion and the other atoms' entropy are left out. None is given where a barrier is too low for the theory, or from a molecule that the method binds by under 3kT. They haven't been checked against measurements, and aren't rates of growth or etching.", "tables": [{"of": "From the gas over the saddle. It's for a free site and an ideal gas at 1 Torr, and holds while adsorbed molecules mostly desorb again. None is given where they would mostly fill the site.", "rates": [{"celsius": 150, "log10_per_second": {"r²SCAN+rVV10": 2.2, "HSE06-D3(BJ)": 1.4, "rev-vdW-DF2": -0.7, "RPBE": -10.0, "ωB97M-V": 1.8}, "spread_in_decades": 2.9}, {"celsius": 250, "log10_per_second": {"r²SCAN+rVV10": 1.9, "HSE06-D3(BJ)": 1.2, "rev-vdW-DF2": -0.5, "RPBE": -8.0, "ωB97M-V": 1.5}, "spread_in_decades": 2.4}, {"celsius": 350, "log10_per_second": {"r²SCAN+rVV10": 1.7, "HSE06-D3(BJ)": 1.1, "rev-vdW-DF2": -0.3, "RPBE": -6.6, "ωB97M-V": 1.4}, "spread_in_decades": 2.0}]}, {"of": "From the adsorbed complex over the saddle. The molecule can desorb instead, so this doesn't rank gases by how readily they react.", "rates": [{"celsius": 150, "log10_per_second": {"r²SCAN+rVV10": 2.7, "HSE06-D3(BJ)": 3.1, "rev-vdW-DF2": 3.6, "RPBE": null, "ωB97M-V": 2.3}, "spread_in_decades": 1.3}, {"celsius": 250, "log10_per_second": {"r²SCAN+rVV10": 4.7, "HSE06-D3(BJ)": 5.0, "rev-vdW-DF2": 5.4, "RPBE": null, "ωB97M-V": 4.4}, "spread_in_decades": 1.0}, {"celsius": 350, "log10_per_second": {"r²SCAN+rVV10": 6.0, "HSE06-D3(BJ)": 6.3, "rev-vdW-DF2": 6.7, "RPBE": null, "ωB97M-V": 5.8}, "spread_in_decades": 0.9}]}, {"of": "Backwards from the path's end over the saddle.", "rates": [{"celsius": 150, "log10_per_second": {"r²SCAN+rVV10": -9.9, "HSE06-D3(BJ)": -11.4, "rev-vdW-DF2": -8.5, "RPBE": -9.6, "ωB97M-V": -9.6}, "spread_in_decades": 2.9}, {"celsius": 250, "log10_per_second": {"r²SCAN+rVV10": -5.6, "HSE06-D3(BJ)": -6.9, "rev-vdW-DF2": -4.5, "RPBE": -5.4, "ωB97M-V": -5.4}, "spread_in_decades": 2.4}, {"celsius": 350, "log10_per_second": {"r²SCAN+rVV10": -2.8, "HSE06-D3(BJ)": -3.8, "rev-vdW-DF2": -1.8, "RPBE": -2.6, "ωB97M-V": -2.5}, "spread_in_decades": 2.0}]}]}, "notes": ["The bond W96–O80 is already made at the path's start, so the reagent is chemically bound there, and any barrier to that bond's forming is unknown."], "states": {"about": "All of these are r²SCAN+rVV10's, unless a key names another method. An atom's number is its place in the cell, and a bonded neighbour is any atom within about 1.3 times the sum of the covalent radii, which at a saddle can be a mere contact. Energies count from the surface before the step, with any arriving gas far away. An imaginary wavenumber is from DFT's curvature along a direction that the optimiser's model gave, so its size is a lower limit. Stiff vibrations are the harmonic ones above 1300 cm⁻¹, of the atoms around the reacting bonds alone. A slab's gap and edges are those of the whole thin slab at its k-points, surface states and underside included, so they aren't the material's own. Where a molecule has no bound empty level, its LUMO is a state of its box. The dipole is the whole cell's, and is positive where its positive end is on top.", "in_order": [{"state": "the surface before the step", "is": "a minimum", "lengths_Å": {"O80–Si79": 1.67}, "stiff_vibrations_per_cm": [3893], "bonded_neighbours_Å": {"Si79": "O94 1.62, O70 1.62, O68 1.65, O80 1.67", "O80": "Si75 1.67, Si79 1.67"}, "bader_charges_e": {"Si79": 3.34, "O80": -1.67}, "gap_eV": {"r²SCAN+rVV10": 5.78, "HSE06-D3(BJ)": 6.88}, "band_edges_from_the_vacuum_eV": {"r²SCAN+rVV10": {"highest_filled": -7.84, "lowest_empty": -2.07}, "HSE06-D3(BJ)": {"highest_filled": -8.77, "lowest_empty": -1.89}}, "dipole_e_Å": -0.31}, {"state": "the arriving gas", "is": "a molecule of WOF₄", "lengths_Å": {"W96–F100": 1.85}, "bonded_neighbours_Å": {"W96": "O97 1.68, F101 1.85, F98 1.85, F100 1.85, F99 1.85", "F100": "W96 1.85"}, "bader_charges_e": {"W96": 3.23, "F100": -0.61}, "homo_lumo_gap_eV": {"r²SCAN+rVV10": 5.48, "HSE06-D3(BJ)": 6.8}}, {"state": "the adsorbed complex", "is": "a minimum off the path, the lowest that was found with the gas whole, which may lie at another site", "energy_eV": -1.11, "lengths_Å": {"W96–F100": 1.85, "W96–O94": 2.34, "F101–Si79": 2.86}, "stiff_vibrations_per_cm": [3824], "bonded_neighbours_Å": {"Si79": "O70 1.61, O68 1.63, O80 1.66, O94 1.67", "O94": "H95 0.96, Si79 1.67, W96 2.34", "W96": "O97 1.69, O94 2.34, F100 1.85, F98 1.85, F99 1.86, F101 1.86", "F100": "W96 1.85", "F101": "W96 1.86"}, "bader_charges_e": {"Si79": 3.34, "O94": -1.43, "W96": 3.28, "F100": -0.62, "F101": -0.65, "sum over the atoms from the gas": -0.09}, "gap_eV": {"r²SCAN+rVV10": 3.53, "HSE06-D3(BJ)": 4.84}, "dipole_e_Å": -0.38, "other_bonds_since_the_reactants": "O94–W96 formed"}, {"state": "the path's start", "is": "a minimum", "energy_eV": -0.97, "lengths_Å": {"F100–Si79": 2.9, "W96–O80": 2.37, "W96–F100": 1.87, "O80–Si79": 1.73}}, {"state": "the saddle", "is": "a saddle", "energy_eV": -0.22, "lengths_Å": {"F100–Si79": 1.87, "W96–O80": 2.11, "W96–F100": 2.04, "O80–Si79": 2.06}, "angles_deg": {"W96–F100–Si79": 115, "O80–Si79–F100": 71, "F100–W96–O80": 67, "Si79–O80–W96": 105}, "imaginary_wavenumber_per_cm": 121, "stiff_vibrations_per_cm": [3848], "bonded_neighbours_Å": {"Si79": "O94 1.61, O70 1.63, O68 1.65, O80 2.06, F100 1.87", "O80": "Si75 1.66, Si79 2.06, W96 2.11", "W96": "O97 1.69, O80 2.11, F99 1.83, F98 1.85, F101 1.87, F100 2.04", "F100": "Si79 1.87, W96 2.04"}, "bader_charges_e": {"Si79": 3.33, "O80": -1.55, "W96": 3.25, "F100": -0.79, "sum over the atoms from the gas": -0.17}, "gap_eV": {"r²SCAN+rVV10": 2.84, "HSE06-D3(BJ)": 4.15}, "dipole_e_Å": -0.23}, {"state": "the path's end", "is": "a minimum", "energy_eV": -2.11, "lengths_Å": {"F100–Si79": 1.6, "W96–O80": 1.85, "W96–F100": 3.31, "O80–Si79": 3.51}, "stiff_vibrations_per_cm": [3805], "bonded_neighbours_Å": {"Si79": "F100 1.60, O70 1.60, O94 1.61, O68 1.62", "O80": "Si75 1.64, W96 1.85", "W96": "O97 1.68, O80 1.85, F98 1.85, F99 1.86, F101 1.88", "F100": "Si79 1.60"}, "bader_charges_e": {"Si79": 3.35, "O80": -1.36, "W96": 3.2, "F100": -0.88, "sum over the atoms from the gas": -0.38}, "gap_eV": {"r²SCAN+rVV10": 3.57, "HSE06-D3(BJ)": 4.85}, "dipole_e_Å": -0.59}]}, "structures": {"about": "Positions in Å of the reacting groups and the atoms that hold them, with the vacuum along +z. The minima and saddles are r²SCAN+rVV10's. The slab is periodic in its plane, so two bonded atoms may be printed a cell apart.", "the path's start": "O68 11.74 6.11 13.31; O70 9.81 6.08 15.09; Si75 13.25 8.59 14.40; Si79 11.40 6.26 14.90; O80 12.09 7.77 15.38; O94 12.23 5.12 15.68; W96 11.31 8.78 17.38; O97 10.76 9.48 18.80; F98 9.74 8.82 16.37; F99 11.92 10.25 16.43; F100 10.96 6.96 17.68; F101 13.07 8.43 17.83", "the saddle": "O68 11.80 6.28 13.50; O70 9.87 5.55 14.88; Si75 13.38 8.63 14.42; Si79 11.36 6.17 15.09; O80 12.45 7.85 15.55; O94 12.33 5.11 15.81; W96 11.81 8.39 17.48; O97 10.79 8.35 18.83; F98 10.90 9.70 16.54; F99 13.14 9.57 17.93; F100 10.63 6.97 16.61; F101 12.90 6.95 17.96", "the path's end": "O68 11.58 5.99 13.15; O70 9.62 4.97 14.69; Si75 13.34 8.73 14.60; Si79 10.94 5.88 14.63; O80 12.81 8.44 16.13; O94 12.10 5.35 15.61; W96 11.83 8.83 17.65; O97 10.31 9.35 17.18; F98 12.75 10.43 17.78; F99 11.90 8.83 19.50; F100 10.45 7.35 15.03; F101 11.59 6.97 17.87"}, "run_times": ["search for a molecule's low forms with the learned potential OrbMol-v2 (6 atoms): 17 s on 8 vCPUs (AMD EPYC).", "search for the step's paths with the learned potential PET-MAD and D3(BJ) (101 atoms): 5,575 s on 16 vCPUs (Intel Xeon).", "r²SCAN+rVV10 relaxation, with the learned potential PET-MAD choosing the steps, 9 runs (95 to 101 atoms): 44 to 211 s each on 16 vCPUs (AMD EPYC, Intel Xeon).", "r²SCAN+rVV10 single point, with a search for lower electronic states, 12 runs (95 to 101 atoms): 59 to 115 s each on 16 vCPUs (AMD EPYC, AMD EPYC 9755, Intel Xeon, Intel Xeon 6975P-C).", "r²SCAN+rVV10 relaxation of a molecule in the DFT code, with the learned potential PET-MAD choosing the steps (6 atoms): 19 s on 8 vCPUs (AMD EPYC).", "r²SCAN+rVV10 single point of a molecule in the DFT code, with a search for lower electronic states (6 atoms): 24 s on 8 vCPUs (AMD EPYC).", "r²SCAN+rVV10 search for saddles and their ends in the DFT code, with the learned potential PET-MAD choosing the steps (101 atoms): 1,126 s on 16 vCPUs (AMD EPYC 9755).", "search for the lowest product with the learned potential PET-MAD and D3(BJ) (101 atoms): 769 s on 16 vCPUs (AMD EPYC).", "rev-vdW-DF2 single point, with a search for lower electronic states, 2 runs (95 to 101 atoms): 54 to 84 s each on 16 vCPUs (Intel Xeon, Intel Xeon 6975P-C).", "RPBE single point, with a search for lower electronic states, 2 runs (95 to 101 atoms): 27 to 47 s each on 16 vCPUs (Intel Xeon).", "HSE06-D3(BJ) single point, with a search for lower electronic states, 2 runs (95 to 101 atoms): 12 to 16 s each on one H100.", "ωB97M-V single point, with a search for lower electronic states, 2 runs (95 to 101 atoms): 22 to 29 s each on one H100.", "rev-vdW-DF2 single point of a molecule in the DFT code, with a search for lower electronic states (6 atoms): 25 s on 8 vCPUs (AMD EPYC 9755).", "RPBE single point of a molecule in the DFT code, with a search for lower electronic states (6 atoms): 12 s on 8 vCPUs (AMD EPYC 9755).", "HSE06-D3(BJ) single point of a molecule in the DFT code, with a search for lower electronic states (6 atoms): 38 s on 8 vCPUs (AMD EPYC 9755).", "ωB97M-V single point of a molecule in the DFT code, with a search for lower electronic states (6 atoms): 99 s on 8 vCPUs (Intel Xeon).", "rev-vdW-DF2 single points on 3 structures in the DFT code, with a search for lower electronic states (101 atoms): 307 s on 16 vCPUs (Intel Xeon Platinum 8259CL).", "RPBE single points on 3 structures in the DFT code, with a search for lower electronic states (101 atoms): 126 s on 16 vCPUs (AMD EPYC 9755).", "HSE06-D3(BJ) single points on 3 structures in the DFT code, with a search for lower electronic states (101 atoms): 46 s on one H100.", "ωB97M-V single points on 3 structures in the DFT code, with a search for lower electronic states (101 atoms): 78 s on one H100.", "r²SCAN+rVV10 force constants by finite differences in the DFT code, 4 runs (95 to 101 atoms): 555 to 608 s each on 16 vCPUs (AMD EPYC, Intel Xeon).", "r²SCAN+rVV10 force constants by finite differences in the DFT code (6 atoms): 235 s on 8 vCPUs (Intel Xeon)."]}